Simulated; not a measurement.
{"formula": "Y3Sc", "space_group": "Pmm2", "property": "Bader charges", "method": {"name": "r²SCAN, with Bader's analysis of an all-electron density by linearised augmented plane waves (LAPW), on the structure that was relaxed by PAW", "program": "The DFT code, after a first analysis in the DFT code", "known_error": "LAPW is used since a first analysis by PAW showed a very flat density between the atoms. There a small change of the density can create, remove or multiply the electrons outside the atoms, and the DFT code warns that even a small error or strain can change an atom's charge by over 1 e. We give no figure for LAPW's own error, and these values are for one functional, one volume and one k-mesh, and for its default basis. A larger basis can still change or remove a faint maximum."}, "notes": ["Sites are numbered by element in the order of the structure's list, and are given only where an element's atoms differ by 0.05 e or more.", "A Bader charge is not an oxidation state: in a salt it's usually smaller, and in an alloy it also counts how the atoms share the space.", "Our own script averages the atoms' charges, and gives any maximum of the density on a bond between two like atoms of a non-metal or metalloid to those atoms.", "Electrons between the atoms, as in an electride, count as an atom's unless the density has a maximum there.", "The remaining notes are on the crystal's structure and ground state.", "r²SCAN can give a metal moments that are too large, or that the real one lacks, and can choose the wrong order."], "caution": "The crystal's structure or ground state is in some doubt; see the notes after the results.", "structure": {"cell": {"a": 3.564, "b": 5.735, "c": 6.161}, "sites": [["Y", "1a", 0, 0, 0], ["Y", "1b", 0, 0.5, 0.3399], ["Y", "1c", 0.5, 0, 0.5104], ["Sc", "1d", 0.5, 0.5, 0.8369]], "relaxed_in": "r²SCAN", "starting_structure": "a calculated one from the Alexandria database"}, "values": {"mean_charges_e": {"Y": 0.18, "Sc": -0.37}, "charges_of_unlike_sites_e": {"Y1": 0.37, "Y2": 0.31, "Y3": -0.14}, "mean_basin_volumes_Å3": {"Y": 30.8, "Sc": 32.1}, "electrons_outside_the_atoms_per_formula_unit": 0.17}, "ground_state": {"method": "r²SCAN", "program": "dft", "energy_above_hull_meV_per_atom": 35, "magnetic_order": "ferromagnetic"}, "notes_on_the_results": {"notes": ["The density has maxima away from the nuclei, whose 0.17 electrons per formula unit belong to no atom.", "The cell's one such maximum is faint: on the way to a nearby nucleus the density falls by only 0.12%. The charges of a formula unit's atoms add up to the electrons outside the atoms, and so depend on it too.", "Without the faint maxima, the charge of one of Y's sites would be about 0.11 e lower, by a rough estimate that shares each maximum equally among its nearest atoms.", "A run by PAW on the same build, with a cutoff of 700 eV, has 0.16 electrons per formula unit outside the atoms, and the same charges within 0.01 e.", "The LAPW run was spin-polarised, and its cell of 4 atoms ended with an absolute magnetisation of 2.83 μB, for the first analysis's 2.83.", "The remaining notes are on the crystal's structure and ground state.", "Another structure of this formula, one built by analogy with a form of Ho₃Sc, in space group P6_3/mmc, lies 12 meV per atom below the crystal."]}, "run_times": {"this_property": ["r²SCAN single point with Bader charges (4 atoms, 1,664 k-points, spin-polarised): 50 s on 16 vCPUs (AMD EPYC).", "r²SCAN all-electron LAPW single point with Bader charges (4 atoms, 1,664 k-points, spin-polarised): 14 min on 4 vCPUs (Intel Xeon).", "r²SCAN single point with Bader charges (4 atoms, 1,664 k-points, spin-polarised, 700 eV cutoff): 2.5 min on 4 vCPUs (Intel Xeon).", "Together these used 78 vCPU-minutes."]}}